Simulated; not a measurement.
{"formula": "AgAu3Al", "space_group": "P2_1/c", "property": "Mössbauer parameters", "of": {"nucleus": "197Au"}, "method": {"name": "r²SCAN", "program": "dft", "known_error": "Those of linear gold(I) were 11 to 38% too small, and those of square-planar gold(III) up to 1.9 mm/s off, most of all where the measured one is near zero."}, "notes": ["Spin–orbit coupling is left out, which can move the gradients at and beside Au. In our tests it moved some heavy elements' by next to nothing, and Bi's in Bi₂Se₃ by over half.", "Where the asymmetry is near 1, the signs and Vzz's axis say little.", "The line was fitted to shifts from −1.47 to +2.45 mm/s, so one outside that range may be further off."], "values": {"sites": {"Au1": {"isomer_shift_mm_per_s": null, "quadrupole_splitting_mm_per_s": -1.39, "Vzz_1e21_V_per_m2": -12.3, "asymmetry": 0.65, "Vzz_axis": "towards a neighbouring Au"}, "Au2": {"isomer_shift_mm_per_s": null, "quadrupole_splitting_mm_per_s": -1.64, "Vzz_1e21_V_per_m2": -14.0, "asymmetry": 0.83, "Vzz_axis": "at 61° to its shortest bond (to Al)"}, "Au3": {"isomer_shift_mm_per_s": null, "quadrupole_splitting_mm_per_s": 1.15, "Vzz_1e21_V_per_m2": 10.5, "asymmetry": 0.5, "Vzz_axis": "towards a neighbouring Al"}}}, "structure": {"cell": {"a": 7.216, "b": 6.556, "c": 8.02, "beta": 110.16}, "sites": [["Ag", "4e", 0.2148, 0.0211, 0.2307], ["Au", "4e", 0.0657, 0.694, 0.9851], ["Au", "4e", 0.2024, 0.051, 0.8625], ["Au", "4e", 0.3807, 0.1057, 0.6041], ["Al", "4e", 0.4349, 0.708, 0.5722]], "relaxed_in": "r²SCAN", "starting_structure": "a calculated one from the Alexandria database"}, "ground_state": {"method": "r²SCAN", "program": "dft", "energy_above_hull_meV_per_atom": 52, "magnetic_order": "none"}, "notes_on_the_results": {"notes": ["The parameters are for atoms at rest. Velocities are for the γ ray of 77.3 keV. The splitting has the sign of eQVzz, for the ground level's tabulated quadrupole moment Q of +547 mb (Stone, IAEA, INDC(NDS)-0833, 2021). A site's number counts its element's sites in the structure's order.", "At Au1 the isomer shift comes out as +1.37 mm/s.", "At Au2 the isomer shift comes out as +1.96 mm/s.", "At Au3 the isomer shift comes out as +3.11 mm/s.", "By Löwdin's projections in the DFT code, Au1's d orbitals hold 9.74 electrons, and dxy + dx²−y² − (dxz + dyz)/2 − dz² is +0.03, with z along the axis of Vzz; Au2's d orbitals hold 9.71 electrons, and dxy + dx²−y² − (dxz + dyz)/2 − dz² is +0.02, with z along the axis of Vzz; Au3's d orbitals hold 9.67 electrons, and dxy + dx²−y² − (dxz + dyz)/2 − dz² is 0.00, with z along the axis of Vzz. These counts move charge from anions to cations, so they compare only between sites with like neighbours, and to about 0.03 electron. A positive imbalance makes Vzz more positive, but uneven p orbitals, which aren't counted, often outweigh it.", "The isomer shift is against a source in Pt, from the density at the nucleus by a straight line that is fitted to the measured shifts of 12 sites. It misses those by nearly a fifth of their range, so the shift isn't given as a value."]}, "run_times": {"this_property": ["r²SCAN single point with electric field gradients (20 atoms, 560 k-points): 92 s on 16 vCPUs (Intel Xeon).", "r²SCAN single point with electric field gradients on a coarser k-mesh as a check (20 atoms, 256 k-points): 5.0 min on 4 vCPUs (Intel Xeon).", "r²SCAN single point (20 atoms, 256 k-points): 47 s on 16 vCPUs (Intel Xeon).", "Together these used 57 vCPU-minutes."]}}